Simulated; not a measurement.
{"title": "the first reaction of F• near the Si–Si back bond of (*GeF)(*Si)₂SiF, on Si₀.₅Ge₀.₅(100)-(2×1), with one F on each dimer atom, at site 6", "sort": "an etchant's first reaction at a bond", "process": "chemical etching, by neutral molecules or atoms in a vacuum, with no ions, light or solvent", "equation": "the surface + F(g) → F (on its neighbour Si47), with none of the surface's bonds parted, though Ge38–Si47 is stretched to 3.0 Å", "notation": "A star marks an atom that is bound to the rest of the solid, a dot a dangling bond, and (g) one molecule or atom in the gas.", "surface": "Si₀.₅Ge₀.₅(100)-(2×1), with one F on each dimer atom. It was made from the H-ended face, with F in place of each H.", "molecules": ["F, fluorine atom"], "method": {"slab": "The slab was cut from the bulk crystal, with 7 atomic layers and an H-capped back. The lowest 2 layers and their H are held. For this record DFT relaxed all but the 32 held atoms of the slab's 80 (Ge₂₈Si₂₈H₁₆F₈), in a periodic cell of 11.07 by 11.07 Å at 90° (1.22 nm²) that is 25 Å high.", "dft": "Plane-wave PAW DFT, with a cutoff of 570 eV (around which the plane waves fade out), a 2×2 mesh of k-points shifted from Γ by 0.5 and 0.5 of a step, Gaussian smearing of 0.01 eV and a dipole correction. Each gas is one molecule in a box, at the same cutoff. Structures were converged on r²SCAN+rVV10's own forces, to 0.03 eV/Å unless a doubt says otherwise, by our optimiser, in which a learned potential only chooses the next point. Each energy is then a single point with a search for lower electronic states, magnetic ones included. The values in HSE06-D3(BJ), rev-vdW-DF2 and RPBE are such single points on r²SCAN+rVV10's structures, and not those methods' own minima or saddles. RPBE has no dispersion term, so can put a state that dispersion binds, as it does a large adsorbed molecule, far too high. The values on a finer k-mesh are single points on the same structures.", "search": "Paths were searched with the potential PET-MAD (PET-MAD-S 1.6, learned from r²SCAN without spin), with D3(BJ) added. From 3 choices of reacting atoms it relaxed 80 poses with the bonds half made, tried to climb from 4 of them to saddles, and drove the bonds from 10 other starts, and found 7 paths, repeats included. The choices were of these sorts: at the reacting atom; at its neighbour. One of the lowest paths was then tried in DFT. A lower path, or another reaction altogether, may exist. Any barrier between the gas and the path's start wasn't searched for in DFT. Beside those counts, a second search from 24 new starts, with another learned potential, offered DFT one further path. Paths that begin after some other reaction were refused. That was so for 2 of the first search's tries, so another reaction may come first.", "zero_point_terms": "They are harmonic, from the vibrations of 6 atoms at and around the reacting bonds, with all the others held.", "warnings": "The optimiser's points go through the program's interface for dynamics, which can warn of a trajectory's energy whenever the search jumps to an unrelated structure. A real change of electronic state at a given structure shows against its single point, and is then listed as a doubt."}, "known_errors": ["For five abstractions of H from silanes and germane by H or Br atoms in the gas, whose measured activation energies are 0.03 to 0.22 eV, r²SCAN+rVV10 and HSE06-D3(BJ) gave no barrier, and CCSD(T) on r²SCAN+rVV10's paths was 67% too low, so all missed our mark. The highest step of one atom's removal didn't predict the measured activation energies of eight whole etches of Si and SiO₂, and missed our mark. Three of those, all by halogens or their atoms, had a stage for which no path to a stable product was found, and the other five were off by 0.8 eV on average (about 80%).", "In a random 44 steps with a whole barrier, a harder search from another seed moved that by a mean 0.04 eV (3%), and lowered no highest saddle by over 0.05 eV, but in two it found only a barrier 0.3 or 0.5 eV (5 or 48%) higher. Of eight with a partial or stray path, it lowered one by 1.05 eV (75% of those barriers' mean). Of 11 with no barrier, it gave a saddle in one. ", "Energies are electronic ones, extrapolated to no smearing, with no zero-point, thermal or entropy terms and no spin–orbit coupling. They hold for this slab and coverage, and the slab's size wasn't varied for this case.", "Only this bond was searched, so the etchant may react more easily at another. "], "doubts": ["Semilocal DFT spreads an unpaired electron too widely, which usually lowers a radical's barriers, and can remove them.", "The alloy is one random arrangement, with each layer half Ge and every dimer Si–Ge, whereas Ge gathers at a real face.", "Some of these results are doubtful; see the notes after them."], "reacting_bonds": {"mechanism_searched": "A search for the cleavage of just this bond found no path from the whole etchant and surface. So this one asked only for the radical's binding to either of its atoms, and the equation tells what followed.", "how_the_search_began": "at its neighbour", "bonds_to_form": ["Si47–F81"]}, "outcome": "No barrier was found along this path. DFT followed it downhill to the reacted state. It starts 0.18 eV below the reactants apart, with the gas's nearest atom 3.0 Å from one of the surface's.", "values": [{"quantity": "barrier from the path's start to its end", "definition": "No saddle was found, in r²SCAN+rVV10. The other methods didn't test that.", "eV": {"r²SCAN+rVV10": 0.0}}, {"quantity": "reaction energy", "definition": "The energy of the path's end less that of the reactants apart. It's negative where the step releases energy. The product is the minimum in which this path ends, and may not be the lowest.", "eV": {"r²SCAN+rVV10": -3.61, "HSE06-D3(BJ)": -3.2, "rev-vdW-DF2": -3.97, "RPBE": -3.45, "r²SCAN+rVV10 on a finer k-mesh": -3.59}, "agreement": "The slab's 3 methods with dispersion agree on the sign, and span 0.77 eV, or 21% of r²SCAN+rVV10's value. RPBE, without dispersion, has the same sign as r²SCAN+rVV10.", "zero_point_term_to_add_eV": {"r²SCAN+rVV10": 0.05}}], "notes": ["HSE06-D3(BJ)'s values are less sure, since the program warned of the path's end (dispersion reference change).", "In r²SCAN+rVV10 on a finer k-mesh the atoms' moments differ much from r²SCAN+rVV10's in the path's end."], "states": {"about": "All of these are r²SCAN+rVV10's, unless a key names another method. An atom's number is its place in the cell, and a bonded neighbour is any atom within about 1.3 times the sum of the covalent radii, which at a saddle can be a mere contact. Energies count from the surface before the step, with any arriving gas far away. Bader's charges are left out where their basins were doubtful, and on a slab with covalent bonds between like atoms, where their signs can mislead. Löwdin's are on another scale, and are too positive by the electrons that their orbitals miss, as their mean shows. Atoms' moments are Hirshfeld's. A slab's gap and edges are those of the whole thin slab at its k-points, surface states and underside included, so they aren't the material's own. Those points omit Γ, so they can overstate even the slab's gap, and serve only to compare states. The dipole is the whole cell's, and is positive where its positive end is on top.", "in_order": [{"state": "the surface before the step", "is": "a minimum", "bonded_neighbours_Å": {"Si47": "Si55 2.35, Ge38 2.39, Ge39 2.40, Ge50 2.40"}, "loewdin_charges_e": {"Si47": 0.03, "mean of all atoms": 0.04}, "gap_eV": {"r²SCAN+rVV10": 1.4, "HSE06-D3(BJ)": 1.82}, "band_edges_from_the_vacuum_eV": {"r²SCAN+rVV10": {"highest_filled": -7.02, "lowest_empty": -5.61}, "HSE06-D3(BJ)": {"highest_filled": -7.36, "lowest_empty": -5.54}}, "dipole_e_Å": -1.38}, {"state": "the arriving gas", "is": "an atom of F", "bonded_neighbours_Å": {"F81": "none"}, "loewdin_charges_e": {"F81": 0.0, "mean of all atoms": 0.0}, "moments_muB": {"molecule": 1.0, "F81": 1.0}}, {"state": "the path's start", "is": "no minimum, but the point from which DFT's free relaxation began, as the potential's search placed it", "energy_eV": -0.18, "lengths_Å": {"Si47–F81": 4.62}}, {"state": "the path's end", "is": "a minimum", "energy_eV": -3.61, "lengths_Å": {"Si47–F81": 1.64}, "bonded_neighbours_Å": {"Si47": "F81 1.64, Si55 2.36, Ge50 2.41, Ge39 2.46, Ge38 2.97", "F81": "Si47 1.64"}, "loewdin_charges_e": {"Si47": 0.6, "F81": -0.47, "mean of all atoms": 0.04}, "gap_eV": {"r²SCAN+rVV10": 0.0, "HSE06-D3(BJ)": 0.0}, "dipole_e_Å": -1.53}]}, "structures": {"about": "Positions in Å of the reacting groups and the atoms that hold them, with the vacuum along +z. The minima and saddles are r²SCAN+rVV10's. The slab is periodic in its plane, so two bonded atoms may be printed a cell apart.", "the path's start": "Ge38 11.05 8.33 12.41; Ge39 8.34 11.06 12.63; Si47 9.76 9.65 13.95; Ge50 8.80 7.77 15.10; Si55 11.56 10.63 15.10; F81 8.64 10.68 18.31", "the path's end": "Ge38 10.96 8.41 12.48; Ge39 8.39 11.01 12.61; Si47 9.47 9.94 14.54; Ge50 8.81 7.70 15.16; Si55 11.64 10.64 15.18; F81 8.59 10.77 15.65"}, "notes_on_the_results": {"doubts": ["In the path's end the total moment doesn't fit the number of electrons, since levels are partly filled over the k-points. That is no true spin state of one reacting site."]}, "run_times": ["r²SCAN+rVV10 relaxation, with the learned potential PET-MAD choosing the steps, 8 runs (80 to 81 atoms): 42 to 3,471 s each on 16 vCPUs (AMD EPYC, Intel Xeon).", "r²SCAN+rVV10 single point, with a search for lower electronic states, 11 runs (80 to 81 atoms): 64 to 2,108 s each on 16 vCPUs (AMD EPYC, AMD EPYC 9755, Intel Xeon, Intel Xeon Platinum 8259CL).", "search for the step's paths with the learned potential PET-MAD and D3(BJ), 2 runs (81 atoms): 1,193 to 2,417 s each on 16 vCPUs (Intel Xeon).", "starts for a second search with the learned potential PET-MAD and D3(BJ), 2 runs (81 atoms): 80 to 121 s each on 8 vCPUs (AMD EPYC, Intel Xeon).", "searches for saddles and their ends with a learned potential, and not DFT, 2 runs (81 atoms): 11 to 55 s each on one shared H100.", "single points on a second search's paths with the learned potential PET-MAD and D3(BJ), 2 runs (81 atoms): 31 to 72 s each on 4 vCPUs (Intel Xeon).", "r²SCAN+rVV10 relaxation of a molecule in the DFT code, with the learned potential PET-MAD choosing the steps (1 atoms): 19 s on 8 vCPUs (AMD EPYC).", "r²SCAN+rVV10 single point of a molecule in the DFT code, with a search for lower electronic states, 2 runs (1 atoms): 22 to 42 s each on 8 vCPUs (AMD EPYC).", "r²SCAN+rVV10 search for saddles and their ends in the DFT code, with the learned potential PET-MAD choosing the steps, 2 runs (81 atoms): 2,604 to 11,578 s each on 16 vCPUs (Intel Xeon).", "search for the lowest product with the learned potential PET-MAD and D3(BJ) (81 atoms): 301 s on 16 vCPUs (AMD EPYC).", "rev-vdW-DF2 single point of a molecule in the DFT code, with a search for lower electronic states (1 atoms): 17 s on 8 vCPUs (AMD EPYC).", "RPBE single point of a molecule in the DFT code, with a search for lower electronic states (1 atoms): 8 s on 8 vCPUs (AMD EPYC).", "HSE06-D3(BJ) single point of a molecule in the DFT code, with a search for lower electronic states (1 atoms): 10 s on 8 vCPUs (AMD EPYC).", "rev-vdW-DF2 single point, with a search for lower electronic states, 4 runs (80 to 81 atoms): 61 to 562 s each on 16 vCPUs (AMD EPYC, AMD EPYC 9755, Intel Xeon).", "RPBE single point, with a search for lower electronic states, 4 runs (80 to 81 atoms): 67 to 403 s each on 16 vCPUs (AMD EPYC, AMD EPYC 9755, Intel Xeon).", "HSE06-D3(BJ) single point, with a search for lower electronic states (80 atoms): 24 s on one H200.", "HSE06-D3(BJ) single point, with a search for lower electronic states, 3 runs (81 atoms): 20 to 25 s each on one H100.", "r²SCAN+rVV10 single point, with a search for lower electronic states, 3 runs (81 atoms): 177 to 487 s each on 32 vCPUs (AMD EPYC, Intel Xeon).", "r²SCAN+rVV10 force constants by finite differences in the DFT code, 4 runs (80 to 81 atoms): 330 to 2,453 s each on 16 vCPUs (AMD EPYC, AMD EPYC 9755, Intel Xeon 6975P-C).", "r²SCAN+rVV10 force constants by finite differences in the DFT code (1 atoms): 24 s on 8 vCPUs (AMD EPYC).", "search for open lines to the bond with the learned potential PET-MAD and D3(BJ) (81 atoms): 645 s on 16 vCPUs (AMD EPYC).", "r²SCAN+rVV10 search for a direct attack in the DFT code, with the learned potential PET-MAD choosing the steps, 5 runs (81 atoms): 1,917 to 8,825 s each on 16 vCPUs (AMD EPYC, Intel Xeon).", "search for an intact product with the learned potential PET-MAD and D3(BJ) (81 atoms): 430 s on 16 vCPUs (AMD EPYC)."]}